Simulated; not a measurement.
{"formula": "La10Se19", "space_group": "P4_2/n", "property": "point defect", "of": {"defect": "F on Se's site", "site": ["Se", "2a", 0.25, 0.25, 0.25]}, "method": {"name": "HSE06 supercell at one k-point, with the atoms held where r²SCAN+rVV10 left them after a search in PBEsol, and corrected for its size", "program": "VASP 6.6.1, with our DFT code for the band gap and the permittivities, and pydefect 0.10.1 for the correction"}, "notes": ["Only the nearest neighbours are listed, so longer bonds may be left out.", "A shallow level's depth isn't the hybrid's own, since the model takes its mass and permittivity from the study in r²SCAN."], "caution": "The crystal's structure or ground state is in some doubt; see the notes after the results.", "structure": {"origin_choice": 2, "cell": {"a": 9.462, "c": 17.107}, "sites": [["La", "4e", 0.75, 0.25, 0.1153], ["La", "8g", 0.043, 0.1528, 0.3795], ["La", "8g", 0.0543, 0.1482, 0.8964], ["Se", "2a", 0.25, 0.25, 0.25], ["Se", "4e", 0.75, 0.25, 0.4341], ["Se", "8g", 0.028, 0.6786, 0.2504], ["Se", "8g", 0.0486, 0.1522, 0.0736], ["Se", "8g", 0.0525, 0.1488, 0.5631], ["Se", "8g", 0.0708, 0.6145, 0.7492]], "relaxed_in": "r²SCAN+rVV10", "starting_structure": "a calculated one from the Materials Project"}, "values": {"host_band_gap_eV": 1.05, "stable_charges": [1, 0], "further_charges_may_be_stable": true, "transition_levels": [{"charges": "+1/0", "above_valence_band_eV": 1.04, "below_conduction_band_eV": 0.01, "kind": "shallow donor"}]}, "ground_state": {"method": "r²SCAN+rVV10", "program": "our DFT code", "energy_above_hull_meV_per_atom": 0, "magnetic_order": "none"}, "notes_on_the_results": {"notes": ["Charges from +1 to −1 were calculated, in a supercell of 58 atoms whose images lie 9.5 Å apart. There, at one mean-value k-point, away from Γ, VASP relaxed 13 defect structures with PBEsol, and then, with r²SCAN+rVV10, the best at each charge that the defect held. A relaxation stops, often at its first step in the second functional, once it is predicted to gain under 4 meV more in the first or 8 meV in the second, and that gain is counted. One that runs out of steps may have up to 50 meV left. The size correction (after Kumagai and Oba) uses a static permittivity of 16 to 29 by axis. Of three sites it is on the one that is lowest at a charge of +1, by 0.27 and 0.43 eV in PBEsol. Its other charges were started only there, and on another site its levels may differ. Of the six sites that Se has, only three were calculated.", "VASP then ran HSE06 on four of the defect's structures and on the perfect cell, with the atoms held. Those are the states that were stable in r²SCAN or might become so, and the hybrid hasn't tested any other charge. The valence-band top is the perfect cell's highest level, moved by r²SCAN's step from its k-point to the true top, and the gap of 1.0 eV is HSE06's by our DFT code.", "As the Fermi level rises through the gap, the defect's charge goes from +1 to 0. (+1/0) is shallow: no deeper state of its electron was found, and a hydrogen-like model with a calculated band mass of 0.43 free-electron masses binds it by roughly 0.01 eV. No negative state was found to be stable in the gap (but no starting structure put a second electron into the first one's distortion).", "Counting from the valence-band top, the study from r²SCAN+rVV10's energies, in the same gap, has (+1/0) at 0.88 eV. That study's energy at a charge of 0 isn't plain r²SCAN's, whose self-interaction tends to spread a carrier. The trapped electron's energy is taken from its orbital, as calculated in the same structure without that carrier. Not all of that study's levels are settled.", "At a charge of +1, it has 2 La at 2.36 Å and 6 Se at 3.08 to 3.33 Å, where Se had 4 La at 3.10 Å and 8 Se at 3.29 to 3.69 Å (of which 2 La are now 3.94 Å away and 2 Se are now 4.44 Å away), and lies 0.9 Å off the site.", "Much of the conduction-band bottom lies on La, whose 4f levels r²SCAN+rVV10 misplaces, so the defect's levels are less sure than usual. At a charge of −1 the extra electrons spread widely from each of the search's usual starting structures that settled in PBEsol, whose conduction band lies too low. So four distorted starting structures were relaxed again at a k-point where that band lies 0.37 eV higher. The lowest structure that kept those electrons localised was relaxed in r²SCAN+rVV10 at the usual k-point, and kept them there too.", "The remaining notes are on the crystal's structure and ground state.", "At its size, the gap in r²SCAN+rVV10 is typically 20 to 40% too narrow, by our tests, and can be under half the real one."], "on_the_method": {"known_error": "Twenty donors' levels were 0.13 eV from measured ones on average, but the eight deeper than 0.1 eV were 0.3 off and the worst 1.2."}}, "run_times": {"this_property": ["Our DFT code, r²SCAN single point, 2 runs (58 atoms): 16 s (8 k-points) and 30 s (36 k-points) on 16 vCPUs (AMD EPYC).", "Our DFT code, r²SCAN single point with band energies, 6 runs (58 atoms, 18 k-points): from 30 s (bands at 4 k-points) to 71 s (bands at 25 k-points) on 16 vCPUs, summing to 5.2 min.", "Our DFT code, HSE06 single point with band energies (58 atoms, 4 k-points, bands at 2 k-points): 34 min on 32 vCPUs (AMD EPYC).", "Our DFT code, r²SCAN DFPT Γ-point phonons, permittivity and Born charges with their ground state (58 atoms, 18 k-points, further k-points of its own for the field's response): 15 min on 16 vCPUs (AMD EPYC).", "pydefect, finite-size charge corrections, 18 runs: 2 to 6 s each on 4 vCPUs, summing to 50 s.", "Its runs, timed or not, include those on the perfect crystal, and the semilocal search for the defect's structures."]}}